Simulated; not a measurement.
{"what": "The passage of one Ta atom through monolayer 1H-MoS₂ with O in place of both S atoms of one column.", "series": ["Metals through monolayer 1H-MoS₂ with O in place of both S atoms of one column (the metal changes)", "Ta through openings in monolayer 1H-MoS₂ (the opening changes)"], "method": "Plane-wave PAW DFT in our DFT code, with a smooth cutoff about 540 eV, Gaussian smearing of 0.01 eV, a dipole correction and a search for lower electronic states at each minimum and top. Structures, and every value that names no other method, are from r²SCAN+rVV10 on Γ alone, at its own lattice constant. The values of HSE06+rVV10, rev-vdW-DF2, RPBE are single points at those structures, and not their own minima or saddles. HSE06's rVV10 has our DFT code's own fitted damping. RPBE has no dispersion. Each value under energies includes the change that r²SCAN+rVV10 gave on a Γ-centred 3×3 k-mesh. The periodic cell is neutral, with one guest, and the sheet free-standing, with no substrate, metal film or field. Energies are static, with no zero-point or thermal terms, and with collinear spin and no spin–orbit coupling.", "search": "The learned potential PET-MAD-S 1.6 proposed the structures: it dropped the atom on up to ten spots of each face (or of one, where they're alike) and put it at 16 random places in the sheet, all within 2.4 Å of the defect's middle, and relaxed 10 ways through, of which 3 had their minima relaxed in DFT. The minima and tops given here were then relaxed in r²SCAN+rVV10, with every atom free and the cell fixed, the tops by a climbing elastic band. The atom was also dropped into the widest channel in r²SCAN+rVV10 itself. The path is the lowest over all those hops, which may be joined through copies by symmetry. Hops that looked far lower than the highest weren't climbed. No path was tried on which the atom stays behind in place of one of the sheet's, so a lower route may exist.", "lab_check": "The barriers are unchecked, as we found no measured one for a metal's passage through a known opening. Against related measurements, mostly on supported sheets or bulk crystals, r²SCAN+rVV10 missed two of our marks. Taking a top under the free atom's energy plus 0.3 eV as passable, it gave 4 of 5 reported outcomes (3 of them inferred with DFT's help), but not the only one that was blocked, Au at bilayer silica. For K on graphene it gave a binding 46% (0.46 eV) stronger, and a height just over 7% lower, than those on graphite, against marks of 25% and 7%. It met our marks on 6 bond lengths in graphene's holes (1.2% off on average; 4 are EXAFS fits of N-doped carbon powders) and on adatoms' sites and magnetism (5 of 6 right, but not Co's site).", "known_errors": "The search can miss a lower path or minimum. A second one, with other random starts and twice the effort, moved 5 of 58 random cases' barriers by over 0.1 eV: one down by 0.4 eV (53%), and four up by 8 to 14%. Another learned potential led DFT to a barrier over 0.1 eV lower in 2 of 27 (by 4 to 5%), and to such a deeper minimum in 1 of 28 (by 7% of its binding). Cells about twice as large moved 10 barriers by 0.05 eV on average (1.5% of their mean, but 45% of the smallest), and their binding energies by up to 7%, though the cases that depend most on the k-mesh weren't among them. In 4 cases VASP, on the same structures, differed by up to 0.02 eV in the barrier (at most 8%) and up to 0.13 eV in the binding energy (29% of that one).", "definitions": "A minimum counts if the guest has pulled none of the sheet's atoms from its place and lies within 3.2 Å of the defect's axis, or else only where no other was found. A landing is the lowest such one that an atom dropped from that side relaxed into, which can lie within the sheet, or at which the proposed paths stopped at over 2.1 Å from the middle on that side, if the way from there has the same top. A barrier is the path's top over that landing, so it leaves out the energy to get away again afterwards. The binding energy is the free atom's and the empty sheet's, less that of the deepest minimum that counts, which needn't lie on the path. A height is over the sheet's middle plane, as that lies about the atom. The solid metal is bcc Ta.", "empty_sheet": {"cell": "Mo27S52O2", "unstrained_lattice_constant_A": 3.172, "faces_are_alike": true, "widest_straight_channel_radius_to_the_nuclei_A": 1.77, "cell_moment_muB": {"r²SCAN+rVV10": 0.0, "HSE06+rVV10": 0.0, "rev-vdW-DF2": 0.0, "RPBE": 0.0}, "highest_filled_and_lowest_empty_level_from_the_upper_vacuum_eV": {"r²SCAN+rVV10": [-6.11, -4.48], "HSE06+rVV10": [-6.43, -4.36]}, "about": "This is the lowest form that was found from starts near the plain cut. One whose atoms have hopped to other sites could be lower.", "largest_move_as_the_opening_relaxed_A": 0.16}, "free_atom_moment_muB": {"r²SCAN+rVV10": 3.0, "HSE06+rVV10": 3.0, "rev-vdW-DF2": 3.0, "RPBE": 3.0}, "energies": {"barrier_from_above_eV": {"r²SCAN+rVV10": 1.79, "HSE06+rVV10": 1.38, "rev-vdW-DF2": 1.93, "RPBE": 1.98}, "binding_energy_eV": {"r²SCAN+rVV10": 5.51, "HSE06+rVV10": 5.64, "rev-vdW-DF2": 5.41, "RPBE": 4.43}, "top_over_the_free_atom_eV": {"r²SCAN+rVV10": -2.54, "HSE06+rVV10": -2.91, "rev-vdW-DF2": -2.5, "RPBE": -1.5}, "top_over_the_deepest_minimum_eV": {"r²SCAN+rVV10": 2.97, "HSE06+rVV10": 2.73, "rev-vdW-DF2": 2.92, "RPBE": 2.93}, "deepest_minimum_over_the_solid_metal_eV": {"r²SCAN+rVV10": 2.79}, "top_over_the_solid_metal_eV": {"r²SCAN+rVV10": 5.77}, "deepest_minimum_over_an_adatom_on_the_perfect_sheet_eV": {"r²SCAN+rVV10": -2.39, "HSE06+rVV10": -2.71, "rev-vdW-DF2": -2.24, "RPBE": -2.12}, "top_over_an_adatom_on_the_perfect_sheet_eV": {"r²SCAN+rVV10": 0.58, "HSE06+rVV10": 0.02, "rev-vdW-DF2": 0.67, "RPBE": 0.81}}, "rates": {"about": "log₁₀ of the passages a second of an atom at the upper landing, by Arrhenius's law with an assumed, and not calculated, attempt frequency of 10¹³ per second. It leaves out getting away on the far side, and the atom's leaving by easier ways.", "at_100_C": {"r²SCAN+rVV10": -11.2, "HSE06+rVV10": -5.6, "rev-vdW-DF2": -13.1, "RPBE": -13.7, "spread_in_decades": 8.1}, "at_400_C": {"r²SCAN+rVV10": -0.4, "HSE06+rVV10": 2.7, "rev-vdW-DF2": -1.4, "RPBE": -1.8, "spread_in_decades": 4.5}}, "landing_from_above": {"nearest_neighbours_A": {"O": [1.84], "S": [2.4, 2.4], "Mo": [2.52, 3.37, 3.37]}, "guest_hirshfeld_moment_muB": 0.61, "guest_bader_charge_e": 1.45, "sheet_bonds_opened": ["Mo–O from 2.06 to 3.07 Å"], "largest_move_of_a_sheet_atom_A": 0.79, "cell_moment_muB": {"r²SCAN+rVV10": 1.0, "HSE06+rVV10": 1.0, "rev-vdW-DF2": 1.0, "RPBE": 1.0}, "highest_filled_and_lowest_empty_level_from_the_upper_vacuum_eV": {"r²SCAN+rVV10": [-4.69, -4.3], "HSE06+rVV10": [-4.85, -4.11]}}, "top_of_the_path": {"nearest_neighbours_A": {"O": [1.91, 2.1], "S": [2.37, 2.43], "Mo": [2.52, 2.83, 2.9, 3.4]}, "guest_hirshfeld_moment_muB": 0.18, "guest_bader_charge_e": 1.88, "sheet_bonds_opened": ["Mo–O from 2.06 to 4.35 Å", "Mo–O from 2.06 to 3.21 Å", "Mo–S from 2.42 to 3.11 Å"], "sheet_bonds_made": ["Mo–S from 4.10 to 2.53 Å", "Mo–S from 4.10 to 2.78 Å"], "largest_move_of_a_sheet_atom_A": 1.53, "cell_moment_muB": {"r²SCAN+rVV10": 1.0, "HSE06+rVV10": 1.0, "rev-vdW-DF2": 1.0, "RPBE": 1.0}, "highest_filled_and_lowest_empty_level_from_the_upper_vacuum_eV": {"r²SCAN+rVV10": [-5.32, -4.79], "HSE06+rVV10": [-5.64, -4.66]}, "energy_of_bending_the_sheet_alone_eV": 8.44}, "lower_minimum_with_an_atom_of_the_sheet_out_of_its_place": {"under_the_deepest_that_counts_eV": 0.42, "from_the_axis_A": 0.72, "nearest_neighbours_A": {"O": [1.73], "S": [2.56, 2.56], "Mo": [2.7, 2.7, 3.19]}, "sheet_bonds_opened": ["Mo–O from 2.06 to 4.01 Å", "Mo–O from 2.06 to 4.01 Å", "Mo–O from 2.06 to 3.54 Å"]}, "structures": {"about": "Cartesian positions in Å, from r²SCAN+rVV10, of the guest and of 24 of the sheet's atoms about its way.", "cell": [[14.276, 8.242, 0.0], [-14.276, 8.242, 0.0], [0.0, 0.0, 17.0]], "empty": ["Mo 3.14 -1.81 0.00", "Mo 1.46 0.84 0.00", "S 3.10 0.01 1.55", "S 3.10 0.01 -1.55", "Mo 4.72 0.92 0.00", "Mo -1.46 0.84 0.00", "O 0.00 0.00 1.17", "O 0.00 0.00 -1.17", "Mo -3.16 3.63 0.00", "S -1.56 2.68 1.55", "S -1.56 2.68 -1.55", "Mo 0.00 3.63 0.00", "S 1.56 2.68 1.55", "S 1.56 2.68 -1.55", "Mo 3.16 3.63 0.00", "S 4.75 2.74 -1.56", "Mo -3.14 -1.81 0.00", "S -1.54 -2.69 1.55", "S -1.54 -2.69 -1.55", "Mo 0.00 -1.69 0.00", "S 1.54 -2.69 1.55", "S 1.54 -2.69 -1.55", "S -3.10 0.01 1.55", "S -3.10 0.01 -1.55"], "landing_from_above": ["Ta 0.98 0.57 2.35", "Mo 3.17 -1.84 0.04", "Mo 1.68 0.97 -0.04", "S 3.19 -0.03 1.64", "S 3.17 -0.05 -1.60", "Mo 4.76 0.97 -0.09", "Mo -1.53 0.86 0.13", "O -0.51 -0.30 1.70", "O 0.04 0.02 -0.85", "Mo -3.16 3.64 0.03", "S -1.58 2.71 1.62", "S -1.55 2.65 -1.48", "Mo -0.01 3.67 0.04", "S 1.57 2.78 1.64", "S 1.54 2.77 -1.60", "Mo 3.22 3.64 -0.09", "S 4.78 2.76 -1.64", "Mo -3.16 -1.83 0.02", "S -1.61 -2.79 1.59", "S -1.51 -2.68 -1.50", "Mo -0.02 -1.76 0.13", "S 1.56 -2.73 1.62", "S 1.52 -2.67 -1.48", "S -3.22 0.00 1.59", "S -3.08 0.03 -1.50"], "top_of_the_path": ["Ta 0.93 0.66 1.28", "Mo 3.13 -1.79 0.10", "Mo 2.85 1.49 -0.12", "S 3.09 -0.07 1.89", "S 3.31 -0.15 -1.70", "Mo 5.14 0.71 -0.32", "Mo -1.70 0.78 0.26", "O -0.60 -0.39 1.74", "O 0.01 0.05 -0.50", "Mo -3.16 3.60 0.07", "S -1.60 2.71 1.70", "S -1.56 2.57 -1.40", "Mo -0.04 3.68 0.06", "S 1.63 2.96 1.63", "S 1.55 2.85 -1.60", "Mo 3.13 3.99 -0.13", "S 4.72 2.78 -1.72", "Mo -3.24 -1.86 0.07", "S -1.74 -2.88 1.67", "S -1.58 -2.68 -1.46", "Mo -0.17 -1.83 0.26", "S 1.53 -2.77 1.68", "S 1.45 -2.60 -1.39", "S -3.37 -0.07 1.69", "S -3.15 -0.02 -1.46"]}, "run_times": ["relaxation with r²SCAN+rVV10 in our DFT code (3 atoms): 6 s on 8 vCPUs (AMD EPYC).", "starting structures, relaxed by the learned potential PET-MAD-S 1.6 (81 atoms): 46 s on 4 vCPUs (AMD EPYC).", "r²SCAN+rVV10 relaxations in our DFT code, with searches for lower electronic states, 17 runs (81 to 82 atoms): 117 to 1,637 s each on 16 vCPUs (AMD EPYC, AMD EPYC 9755, Intel Xeon).", "a search for resting places and paths, by the learned potential PET-MAD-S 1.6 (82 atoms): 1,796 s on 8 vCPUs (AMD EPYC).", "r²SCAN+rVV10 climbing elastic band in our DFT code, with a search for lower electronic states at its top, 10 runs (82 atoms): 1,497 to 11,674 s each on 16 vCPUs (AMD EPYC, Intel Xeon).", "single points in our DFT code, with searches for lower electronic states, by r²SCAN+rVV10, rev-vdW-DF2, RPBE, 5 runs (1 to 82 atoms): 60 to 2,106 s each on 16 vCPUs (AMD EPYC, Intel Xeon).", "HSE06+rVV10 single point in our DFT code, started from r²SCAN+rVV10's, with searches for lower electronic states, 4 runs (1 to 82 atoms): 27 to 62 s each on one H100.", "single points in our DFT code, with searches for lower electronic states, by r²SCAN+rVV10 (81 atoms): 1,059 s on 16 vCPUs (Intel Xeon).", "HSE06+rVV10 single point in our DFT code, started from r²SCAN+rVV10's, with searches for lower electronic states (81 atoms): 44 s on one H200.", "r²SCAN+rVV10 relaxation of the solid metal in our DFT code (1 atoms): 10 s on 8 vCPUs (AMD EPYC)."]}